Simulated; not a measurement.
{"formula": "AgB2S4O16", "space_group": "P-1", "property": "surface energy and band edges", "of": {"face": "(1 1 0)", "termination": "O, with half a plane of O at 1.08 Å, S (out of SO) at 1.20 Å, O (out of SO) at 1.33 Å, half a plane of O at 1.49 Å, O at 1.70 Å, B at 1.81 Å, S at 2.26 Å, O at 2.45 Å and O at 2.69 Å beneath it as cut"}, "method": {"name": "r²SCAN on a slab, with HSE06 for the band edges that are marked so", "program": "dft", "known_error": "Magnets with a gap are untested, and on ten faces of other crystals ionisation energies were on average 0.8 eV too low in r²SCAN and 0.4 eV off in HSE06, and up to 1.7 and 1.1 too low."}, "notes": ["The slab was started in the crystal's magnetic order, and no other was tried at the face.", "The band edges are the crystal's own, and leave out the face's states in the gap.", "The moments are sizes, for each element's outermost atoms, however deep those lie. Each is within a sphere whose radius is about 0.4 of its atom's shortest bond, so a change in that bond at the face changes the value by that alone.", "The cut isn't flat, but goes round some atoms.", "The cut breaks 2.7 Ag–O (2.56 Å) and 2.7 B–O (1.46 Å) bonds per nm², for the two new faces together.", "The slab's atoms weren't shaken in DFT, so any distortion that orders the orbitals at the face may have been missed. In our tests with a U on six faces whose ions have a choice of orbitals, shaking lowered two surface energies, by 12 and 23%.", "The slab is bare and stoichiometric. A learned potential (PET-OMat) chose its cut and starting positions, from which r²SCAN relaxed it, with its middle held. A reconstruction may have been missed.", "The remaining notes are on the crystal's structure and ground state.", "r²SCAN can choose the wrong magnetic order, or give one to a crystal that really has none."], "caution": "Some of these results are doubtful; see the notes after them.", "structure": {"cell": {"a": 5.533, "b": 7.157, "c": 8.347, "alpha": 74.27, "beta": 69.74, "gamma": 85.89}, "sites": [["Ag", "1a", 0, 0, 0], ["B", "2i", 0.1031, 0.2705, 0.4766], ["S", "2i", 0.0865, 0.4361, 0.7351], ["S", "2i", 0.2686, 0.9943, 0.2981], ["O", "2i", 0.0804, 0.0784, 0.2137], ["O", "2i", 0.0769, 0.7063, 0.1082], ["O", "2i", 0.1152, 0.4334, 0.3237], ["O", "2i", 0.1668, 0.7965, 0.429], ["O", "2i", 0.2174, 0.3328, 0.5888], ["O", "2i", 0.2772, 0.5375, 0.7574], ["O", "2i", 0.2793, 0.1198, 0.4172], ["O", "2i", 0.478, 0.0326, 0.8117]], "relaxed_in": "r²SCAN", "starting_structure": "a guess, made by putting other elements into another crystal's structure, and relaxing or resizing it with learned potentials", "slab": {"atoms": 115, "thickness_A": 20.5, "surface_cell": {"a": 8.35, "b": 8.73, "gamma": 90.2}}}, "values": {"surface_energy_J_per_m2": 0.29, "ionisation_energy_eV": 9.16, "electron_affinity_eV": 8.17, "ionisation_energy_hse06_eV": 10.34, "electron_affinity_hse06_eV": 7.93, "gap_at_face_eV": 0.45, "filled_surface_states_above_valence_top_eV": 0.54, "tensile_surface_stress_averaged_over_directions_N_per_m": -0.3, "outer_atoms_move_out_from_slab_middle_A": {"O": -0.37}, "moment_within_spheres_of_topmost_atoms_μB": {"Ag": 0.43}, "their_moment_within_spheres_in_the_crystal_μB": {"Ag": 0.54}}, "ground_state": {"method": "r²SCAN", "program": "dft", "energy_above_hull_meV_per_atom": 0, "magnetic_order": "ferromagnetic", "kind_of_order_is_decided_in_this_method": false}, "notes_on_the_results": {"notes": ["Relaxing moves O atoms by up to 1.2 Å, so the values are of a face that has rearranged, and may no longer end as it was cut.", "The remaining notes are on the crystal's structure and ground state.", "The magnetic order is undecided, since the lowest states are too close to rank with confidence.", "The gap depends on the order: in r²SCAN and on the same k-points, another state, with opposed spins and no net moment, has a gap that is 0.06 eV wider.", "Without a U, the gap in r²SCAN of a compound with moments on an open d shell can be several times too narrow."]}, "run_times": {"this_property": ["The learned potential PET-OMat, first guess at the structure, which DFT may not use (23 atoms): 12 s on 4 vCPUs (Intel Xeon).", "The learned potential PET-OMat, screening and relaxations of candidate slabs, 3 runs (at most 96 atoms): from 2.2 min (1 face) to 18 min (15 faces) on 16 vCPUs, summing to 24 min.", "r²SCAN relaxation in a fixed cell, 7 runs (spin-polarised, cell with vacuum): from 45 s (46 atoms, 12 k-points, 9 steps) to 9.6 min (115 atoms, 24 k-points, 10 steps) on 16 vCPUs, summing to 33 min.", "r²SCAN single point, 12 runs (spin-polarised): from 14 s (46 atoms, 6 k-points, cell with vacuum) to 4.8 min (115 atoms, 40 k-points, cell with vacuum) on 16 vCPUs, summing to 18 min.", "r²SCAN single point with band energies, 5 runs (spin-polarised): from 9 s (23 atoms, 36 k-points, bands at 1 k-point) to 8.4 min (115 atoms, 40 k-points, bands at 17 k-points, cell with vacuum) on 16 vCPUs, summing to 15 min.", "HSE06 single point with band energies (23 atoms, 36 k-points, bands at 4 k-points, spin-polarised): 47 s on 16 vCPUs (AMD EPYC).", "HSE06 single point, 3 runs (spin-polarised, cell with vacuum): from 96 s (46 atoms, 6 k-points) to 6.8 min (69 atoms, 6 k-points) on 16 vCPUs (AMD EPYC), summing to 11 min.", "Together these used 27 vCPU-hours.", "These runs were for 3 cuts of its faces together."]}}